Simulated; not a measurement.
{"formula": "Mg6ZrO8", "space_group": "Fm-3m", "property": "Seebeck coefficient against doping and temperature", "of": {"carriers": "electrons"}, "method": {"name": "Boltzmann equation at a constant relaxation time, on r²SCAN's bands with spin–orbit coupling", "program": "The DFT code and BoltzTraP2 26.3.1", "known_error": "In our only tests with gaps over 1 eV in r²SCAN, on three oxides and TiCoSb, whose gaps reach 2.2 eV, it fell short of all 14 measured coefficients, typically by a third."}, "notes": ["BoltzTraP2 interpolated the bands from 63 k-points that symmetry leaves distinct, and misses further points near the edges by about 1 meV.", "Each mass is that of one parabolic band with as many electrons and the same conductivity or Seebeck coefficient.", "While one sign of carrier conducts, the coefficient depends on how the relaxation time changes with energy, and not on its length. The second set of values has scattering in proportion to the density of states, which in doped crystals missed measurements by more, nearly always falling short, and sometimes had the wrong sign.", "Doping only moves the Fermi level in the static crystal's bands, which is crude at 10²¹ per cm³. Phonon drag and polarons are left out, and whether the crystal can be so doped or so heated isn't calculated.", "The remaining notes are on the crystal's structure and ground state.", "The gap in r²SCAN is typically 20 to 30% too narrow, by our tests."], "values": {"net_doping_per_cm3": [1e+18, 1e+19, 1e+20, 1e+21], "seebeck_coefficient_microvolt_per_K": {"300 K": [-369, -182, -50, -72], "600 K": [-469, -276, -124, -118], "900 K": [-583, -389, -224, -158]}, "seebeck_coefficient_with_scattering_by_density_of_states_microvolt_per_K": {"300 K": [-319, -140, -20, 106], "600 K": [-410, -218, -52, 97], "900 K": [-488, -293, -112, 42]}, "conductivity_over_relaxation_time_1e18_per_ohm_m_s": {"300 K": [0.072, 0.71, 6.5, 18], "600 K": [0.063, 0.62, 4.9, 18], "900 K": [0.039, 0.38, 3.1, 16]}, "fermi_level_above_the_conduction_band_bottom_eV": {"300 K": [-0.04, 0.03, 0.19, 0.38], "600 K": [-0.15, -0.02, 0.15, 0.34], "900 K": [-0.31, -0.13, 0.06, 0.28]}, "conductivity_mass_in_electron_masses": {"300 K": [0.39, 0.4, 0.44, 1.5], "600 K": [0.45, 0.45, 0.58, 1.6], "900 K": [0.72, 0.74, 0.9, 1.8]}, "seebeck_mass_in_electron_masses": {"300 K": [0.38, 0.38, 0.36, 2.5], "600 K": [0.41, 0.42, 0.51, 2.2], "900 K": [0.67, 0.68, 0.85, 2.2]}, "highest_power_factor_over_relaxation_time_1e10_W_per_m_K2_s": {"300 K": 9.6, "600 K": 25, "900 K": 39}, "doping_at_that_power_factor_per_cm3": {"300 K": 1e+21, "600 K": 1e+21, "900 K": 1e+21}, "seebeck_coefficient_at_that_power_factor_microvolt_per_K": {"300 K": -72, "600 K": -118, "900 K": -158}, "with_a_coefficient_of_at_least_100_microvolt_per_K": {"highest_power_factor_over_relaxation_time_1e10_W_per_m_K2_s": {"300 K": 2.5}, "doping_at_that_power_factor_per_cm3": {"300 K": 2e+19}, "seebeck_coefficient_at_that_power_factor_microvolt_per_K": {"300 K": -127}}, "gap_of_these_bands_eV": 5.3}, "structure": {"cell": {"a": 8.577}, "sites": [["Mg", "24d", 0, 0.25, 0.25], ["Zr", "4a", 0, 0, 0], ["O", "8c", 0.25, 0.25, 0.25], ["O", "24e", 0.2404, 0, 0]], "relaxed_in": "r²SCAN", "starting_structure": "a guess, made by putting other elements into a structure that a learned potential had relaxed, and scaling its cell"}, "ground_state": {"method": "r²SCAN", "program": "dft", "energy_above_hull_meV_per_atom": 139, "magnetic_order": "none"}, "notes_on_the_results": {"notes": ["The bands have a gap of 5.30 eV, against a gap of 5.31 eV without spin–orbit coupling.", "Within 0.3 eV of their bottom, the conduction bands have minima at Γ (one valley).", "The highest power factor is sought among the dopings of 10¹⁷ to 10²¹ per cm³ that give the coefficient the carriers' own sign, and leave the Fermi level within 0.5 eV of the gap. At 300, 600 and 900 K it is still rising at one of those limits. At 300 K its coefficient is under 100 μV/K in size, so the carriers' own conduction of heat would leave a poor thermoelectric."]}, "run_times": {"this_property": ["r²SCAN+SOC single point with band energies, 3 runs (15 atoms, 4×4×4 k-mesh): from 6 s (bands at 10 k-points) to 15 s (bands at 73 k-points) on 16 vCPUs (AMD EPYC), summing to 28 s.", "BoltzTraP2, band interpolation and Boltzmann transport (15 atoms, 16 bands, 63 irreducible k-points): 7 s on 4 vCPUs (AMD EPYC).", "BoltzTraP2, band interpolation and search for valleys (15 atoms, 16 bands, 63 irreducible k-points): 3 s on 4 vCPUs (AMD EPYC).", "Together these used 8.1 vCPU-minutes."]}}